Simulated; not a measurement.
{"formula": "SrRh6Ge4", "space_group": "P-6m2", "property": "plasma frequency and Fermi velocity", "method": {"name": "r²SCAN", "program": "The DFT code and BoltzTraP2 26.3.1", "known_error": "In our tests on 28 metals, its plasma frequencies missed the measured ones by 13% in the median and were mostly too high, most of all in the magnets Fe and FeSn, at 1.7 and 2.6 times the measured."}, "notes": ["BoltzTraP2 interpolated the bands from 273 irreducible k-points. The sums over the Fermi surface are at 300 K, without spin–orbit coupling. The plasma frequency is Drude's, unscreened. All electrons are taken to have one mean free path λ, which isn't calculated. Correlations that make electrons heavier are left out."], "structure": {"cell": {"a": 7.186, "c": 3.867}, "sites": [["Sr", "1a", 0, 0, 0], ["Rh", "3j", 0.5335, 0.4665, 0], ["Rh", "3k", 0.2022, 0.7978, 0.5], ["Ge", "1c", "1/3", "2/3", 0], ["Ge", "3k", 0.8004, 0.1996, 0.5]], "relaxed_in": "r²SCAN", "starting_structure": "a calculated one from the Open Quantum Materials Database"}, "values": {"plasma_frequency_eV": 3.09, "rms_fermi_velocity_1e5_m_per_s": 3.92, "resistivity_times_mean_free_path_1e-16_ohm_m2": 22.2, "lowest_plasma_frequency_eV": 2.97, "highest_plasma_frequency_eV": 3.32, "resistivity_times_mean_free_path_along_best_axis_1e-16_ohm_m2": 20.3, "resistivity_times_mean_free_path_along_worst_axis_1e-16_ohm_m2": 23.4}, "ground_state": {"method": "r²SCAN", "program": "dft", "energy_above_hull_meV_per_atom": 0, "magnetic_order": "none"}, "notes_on_the_results": {"notes": ["The plasma frequency is 2.97 eV in the ab plane and 3.32 along c, with a root mean square of 3.09. On their own k-mesh, these sums have 0.37 states per eV and atom at the Fermi level.", "The resistivity times λ is 23.4 × 10⁻¹⁶ Ω m² in the ab plane and 20.3 along c, with a harmonic mean of 22.2."]}, "run_times": {"this_property": ["r²SCAN single point with band energies (11 atoms, 360 k-points, bands at 56 k-points): 32 s on 4 vCPUs (AMD EPYC).", "r²SCAN single point with band energies, 4 runs (11 atoms, 360 k-points): from 13 s (bands at 108 k-points) to 30 s (bands at 320 k-points) on 16 vCPUs (AMD EPYC), summing to 90 s.", "BoltzTraP2, band interpolation and Boltzmann transport, 3 runs (11 atoms, 7 bands): from 3 s (56 irreducible k-points) to 3 s (273 irreducible k-points) on 4 vCPUs (AMD EPYC), summing to 9 s.", "Together these used 27 vCPU-minutes."]}}